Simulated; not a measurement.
{"formula": "Ba7Al4Sn9", "space_group": "Fmm2", "property": "electric field gradients and quadrupole couplings", "method": {"name": "r²SCAN", "program": "dft", "known_error": "In our tests on 74 crystals, 83 quadrupole couplings of various elements lay typically 10% from the measured ones, and within 25% four times in five, though small ones can be far off."}, "notes": ["The gradients are for atoms at rest. Vzz is the tensor's principal value of largest size. A coupling is the size of eQVzz/h, for the isotope's tabulated quadrupole moment Q (Stone, IAEA, INDC(NDS)-0833, 2021). A site's number counts its element's sites in the structure's order.", "Spin–orbit coupling is left out, which can move the gradients at and beside Sn. In our tests it moved some heavy elements' by next to nothing, and Bi's in Bi₂Se₃ by over half."], "caution": "Some of these results are doubtful; see the notes after them.", "values": {"sites": {"Ba1": {"Vzz_1e21_V_per_m2": 8.34, "asymmetry": 0.44, "isotope": "137Ba", "quadrupole_coupling_size_MHz": 47.6, "highest_NQR_line_MHz": 24.5}, "Ba2": {"Vzz_1e21_V_per_m2": 1.25, "asymmetry": 0.66, "isotope": "137Ba", "quadrupole_coupling_size_MHz": 7.15, "highest_NQR_line_MHz": 3.83}, "Ba3": {"Vzz_1e21_V_per_m2": -2.27, "asymmetry": 0.55, "isotope": "137Ba", "quadrupole_coupling_size_MHz": 13.0, "highest_NQR_line_MHz": 6.8}, "Al1": {"Vzz_1e21_V_per_m2": 0.76, "asymmetry": 0.34, "Vzz_axis": "along c", "isotope": "27Al", "quadrupole_coupling_size_MHz": 2.68, "highest_NQR_line_MHz": 0.787}, "Al2": {"Vzz_1e21_V_per_m2": 2.07, "asymmetry": 0.44, "Vzz_axis": "along a", "isotope": "27Al", "quadrupole_coupling_size_MHz": 7.34, "highest_NQR_line_MHz": 2.13}, "Sn1": {"Vzz_1e21_V_per_m2": -17.1, "asymmetry": 0.92}, "Sn2": {"Vzz_1e21_V_per_m2": 19.4, "asymmetry": 0.44}, "Sn3": {"Vzz_1e21_V_per_m2": 15.4, "asymmetry": 0.24}, "Sn4": {"Vzz_1e21_V_per_m2": 14.7, "asymmetry": 0.93}, "Sn5": {"Vzz_1e21_V_per_m2": 16.9, "asymmetry": 0.43}}}, "structure": {"cell": {"a": 10.708, "b": 27.691, "c": 9.283}, "sites": [["Ba", "4a", 0, 0, 0], ["Ba", "8b", 0.25, 0.25, 0.0973], ["Ba", "16e", 0.2265, 0.1038, 0.3532], ["Al", "8c", 0, 0.0584, 0.6417], ["Al", "8c", 0, 0.2008, 0.8581], ["Sn", "4a", 0, 0, 0.3922], ["Sn", "8c", 0, 0.1404, 0.0788], ["Sn", "8c", 0, 0.1538, 0.6136], ["Sn", "8c", 0, 0.2035, 0.338], ["Sn", "8d", 0.2038, 0, 0.6345]], "relaxed_in": "r²SCAN", "starting_structure": "a guess, made by putting other elements into another crystal's structure, and relaxing or resizing it with learned potentials"}, "ground_state": {"method": "r²SCAN", "program": "dft", "energy_above_hull_meV_per_atom": 9, "magnetic_order": "none"}, "notes_on_the_results": {"notes": ["By Löwdin's projections, Al1's p orbital along the axis of Vzz holds 0.74 electrons, and the two across it 0.70 each on average; Al2's p orbital along the axis of Vzz holds 0.74 electrons, and the two across it 0.73 each on average. These counts move charge from anions to cations, so they compare only between sites with like neighbours, and to about 0.03 electron. In our tests an imbalance of under 0.2 electron followed the gradient poorly.", "At Ba1, Ba2, Ba3, Sn1, Sn2, Sn3, Sn4 and Sn5, a coarser mesh of k-points may change the gradient by up to a quarter, or by 0.04 × 10²¹ V/m² where it is small.", "Where the asymmetry is near 1, Vzz's sign and axis say little."]}, "run_times": {"this_property": ["r²SCAN single point with electric field gradients, 2 runs (20 atoms): 37 s (135 k-points) and 76 s (288 k-points) on 16 vCPUs (Intel Xeon).", "r²SCAN single point (20 atoms, 135 k-points): 48 s on 16 vCPUs (Intel Xeon).", "Together these used 43 vCPU-minutes."]}}